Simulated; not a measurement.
{"title": "Au dissolved in RhAl", "series": ["Au in intermetallic compounds, on a host atom's site", "Guests in RhAl, on the Al site", "Guests in RhAl, on the Rh site"], "method": "Plane-wave PAW DFT in our DFT code, in a neutral periodic cell of the ideal crystal, of fixed size, at 0 K, with no zero-point energy or spin–orbit coupling. The learned potential PET-OMat-S 1.0 proposed starting structures, and gives none of the values. r²SCAN relaxed them with quicker settings: a 2×2×2 k-mesh, a smearing of 0.2 eV, coarser grids, larger cores for a host's late metals, and plane waves that fade out around 390 eV. r²SCAN's energies are single points at those structures, on a 8×8×8 mesh (interpolated from a coarser one) with that cutoff at 450 eV and a search for lower electronic and magnetic states, and are extrapolated from a smearing of 0.1 eV to none. PBEsol, RPBE and optB86b-vdW gave single points on the coarse mesh, with spin only where r²SCAN has moments and with those structures stretched to each one's own lattice, and take r²SCAN's correction for the mesh.", "definitions": "A solution energy is that of putting one guest atom in the crystal, and is positive where that costs energy. The guest comes from face-centred cubic Au. A removed host atom goes to a reservoir at either of two limits. Each is where the host meets that pure element (face-centred cubic Rh; face-centred cubic Al) or, if that comes first, where the other element's vacancies cost nothing. Each method has its own limits, which are named as in r²SCAN. These are outer bounds, which ignore antisites, the host's other compounds and any that the guest would form. A relaxation volume is by how much the defect would swell a free crystal, from the cell's pressure. The strain energy is roughly what that swelling would take off the solution energy, and hasn't been taken off. A route's highest saddle includes the making of any vacancy, and so is its activation energy in equilibrium, along its easiest direction. Routes and sites that aren't listed aren't compared, and may be lower.", "known_errors": "These solution energies haven't been checked against measurements. In compounds, activation energies were on average 51% off the measured ones, and 9 of 10 were too high. That misses our mark for the values. In tests, a final mesh 1.6 times as dense moved 9 solution energies by 0.03 eV on average (0.9% of their size, and 0.06 eV at most). Cells of twice the size moved 15 solution energies by 0.05 eV on average (1.4% of their size, and 0.19 eV at most). VASP in our DFT code's place moved 9 solution energies by 0.01 eV on average (0.3% of their size, and 0.03 eV at most).", "doubts": ["Some of these results are doubtful; see the notes after them."], "host": {"name": "RhAl", "structure": "CsCl type", "space_group": "Pm-3m (221)", "r²SCAN lattice constants, Å": [2.979, 2.979, 2.979], "r²SCAN bulk modulus, GPa": 213, "supercell": "108 sites, at least 12.64 Å from their images", "formation energy, eV per atom": {"r²SCAN": -1.16, "PBEsol": -1.09, "RPBE": -1.06, "optB86b-vdW": -1.07}, "r²SCAN mean Bader charges, e": {"Rh": -2.15, "Al": 2.15}, "r²SCAN chemical potentials, in eV from the pure elements'": {"Rh-rich (where Al vacancies cost nothing)": {"Rh": -0.2, "Al": -2.13}, "Al-rich (where Rh vacancies cost nothing)": {"Rh": -1.98, "Al": -0.34}}}, "sites": {"on the Rh site": {"solution energy, eV": {"against pure Rh": {"r²SCAN": 2.56, "PBEsol": 2.27, "RPBE": 2.3, "optB86b-vdW": 2.31}, "Rh-rich (where Al vacancies cost nothing)": {"r²SCAN": 2.35, "PBEsol": 2.27, "RPBE": 2.07, "optB86b-vdW": 2.2}, "Al-rich (where Rh vacancies cost nothing)": {"r²SCAN": 0.57, "PBEsol": 0.33, "RPBE": 0.48, "optB86b-vdW": 0.46}}, "agreement": "r²SCAN, PBEsol, RPBE and optB86b-vdW put its value against pure Rh from 2.27 to 2.56 eV, a spread of 11% of r²SCAN's value.", "in r²SCAN": {"guest's nearest atoms' distances, Å": {"Al": [2.65, 2.65, 2.65, 2.65, 2.65, 2.65, 2.65, 2.65], "Rh": [2.98, 2.98, 2.98, 2.98, 2.98, 2.98]}, "guest's Bader charge, e": -1.92, "guest's Bader volume, Å³": 22.8, "guest's moment, μB": 0.0, "relaxation volume, Å³": 5.6, "those distances in the perfect crystal, Å": {"Al": [2.58, 2.58, 2.58, 2.58, 2.58, 2.58, 2.58, 2.58], "Rh": [2.98, 2.98, 2.98, 2.98, 2.98, 2.98]}, "guest's distance from the site, Å": 0.0, "largest move of a host atom, Å": 0.07, "strain energy of the fixed cell, eV": 0.01, "atoms around the guest (x y z from it, Å)": "Al -1.53 -1.53 1.53; Al 1.53 -1.53 1.53; Al -1.53 -1.53 -1.53; Al 1.53 1.53 1.53; Al -1.53 1.53 1.53; Al 1.53 -1.53 -1.53; Al -1.53 1.53 -1.53; Al 1.53 1.53 -1.53; Rh 0.00 0.00 2.98; Rh 0.00 0.00 -2.98; Rh -2.98 0.00 0.00; Rh 0.00 -2.98 0.00; Rh 2.98 0.00 0.00; Rh 0.00 2.98 0.00"}}, "on the Al site": {"solution energy, eV": {"against pure Al": {"r²SCAN": 2.58, "PBEsol": 2.35, "RPBE": 2.26, "optB86b-vdW": 2.29}, "Rh-rich (where Al vacancies cost nothing)": {"r²SCAN": 0.46, "PBEsol": 0.17, "RPBE": 0.37, "optB86b-vdW": 0.27}, "Al-rich (where Rh vacancies cost nothing)": {"r²SCAN": 2.24, "PBEsol": 2.11, "RPBE": 1.96, "optB86b-vdW": 2.0}}, "agreement": "r²SCAN, PBEsol, RPBE and optB86b-vdW put its value against pure Al from 2.26 to 2.58 eV, a spread of 12% of r²SCAN's value.", "in r²SCAN": {"guest's nearest atoms' distances, Å": {"Rh": [2.68, 2.68, 2.68, 2.68, 2.68, 2.68, 2.68, 2.68], "Al": [2.95, 2.95, 2.95, 2.95, 2.95, 2.95]}, "guest's Bader charge, e": -0.57, "guest's Bader volume, Å³": 16.8, "guest's moment, μB": 0.0, "relaxation volume, Å³": 5.9, "those distances in the perfect crystal, Å": {"Rh": [2.58, 2.58, 2.58, 2.58, 2.58, 2.58, 2.58, 2.58], "Al": [2.98, 2.98, 2.98, 2.98, 2.98, 2.98]}, "guest's distance from the site, Å": 0.0, "largest move of a host atom, Å": 0.1, "strain energy of the fixed cell, eV": 0.02, "atoms around the guest (x y z from it, Å)": "Rh -1.55 1.55 1.55; Rh 1.55 -1.55 -1.55; Rh 1.55 1.55 -1.55; Rh -1.55 -1.55 1.55; Rh -1.55 1.55 -1.55; Rh 1.55 1.55 1.55; Rh -1.55 -1.55 -1.55; Rh 1.55 -1.55 1.55; Al 2.95 0.00 0.00; Al 0.00 2.95 0.00; Al 0.00 -2.95 0.00; Al 0.00 0.00 2.95; Al 0.00 0.00 -2.95; Al -2.95 0.00 0.00"}}}, "compared": {"Rh-rich (where Al vacancies cost nothing)": {"lowest of these sites": {"r²SCAN": "Al site", "PBEsol": "Al site", "RPBE": "Al site", "optB86b-vdW": "Al site"}, "each route's highest saddle over the guest on its lowest site, eV": {"by Rh vacancies": {"r²SCAN": 6.92, "PBEsol": 7.23, "RPBE": 6.14, "optB86b-vdW": 6.67}, "by Al vacancies": {"r²SCAN": 2.76, "PBEsol": 2.84, "RPBE": 2.44, "optB86b-vdW": 2.58}}, "lowest of these routes": {"r²SCAN": "by Al vacancies", "PBEsol": "by Al vacancies", "RPBE": "by Al vacancies", "optB86b-vdW": "by Al vacancies"}}, "Al-rich (where Rh vacancies cost nothing)": {"lowest of these sites": {"r²SCAN": "Rh site", "PBEsol": "Rh site", "RPBE": "Rh site", "optB86b-vdW": "Rh site"}, "each route's highest saddle over the guest on its lowest site, or in a pair with a vacancy where that lies lower, eV": {"by Rh vacancies": {"r²SCAN": 3.66, "PBEsol": 3.58, "RPBE": 3.22, "optB86b-vdW": 3.38}, "by Al vacancies": {"r²SCAN": 6.63, "PBEsol": 6.94, "RPBE": 5.86, "optB86b-vdW": 6.22}}, "such a pair's depth under the lowest site, with its vacancy paid for and with no clusters, eV": {"on Rh sites": {"r²SCAN": 0.42, "PBEsol": 0.38, "RPBE": 0.35, "optB86b-vdW": 0.37}}, "lowest of these routes": {"r²SCAN": "by Rh vacancies", "PBEsol": "by Rh vacancies", "RPBE": "by Rh vacancies", "optB86b-vdW": "by Rh vacancies"}}}, "notes_on_the_results": {"doubts": ["The route by Rh vacancies has doubts, which its own record lists."]}, "run_times": ["r²SCAN relaxation of the perfect supercell, in our DFT code (108 atoms): 87 s on 16 vCPUs (AMD EPYC).", "r²SCAN single points at the full cutoff, on the fine mesh with a search for lower electronic states, and on the coarse mesh, in our DFT code, 3 runs (108 atoms): 45 to 55 s each on one H100.", "single points in PBEsol, RPBE, optB86b-vdW, in our DFT code, 3 runs (108 atoms): 9 to 14 s each on one H100.", "relaxations of a reference crystal or molecule in each functional, in our DFT code, 8 runs (1 to 2 atoms): 5 to 16 s each on 8 vCPUs (AMD EPYC, Intel Xeon).", "a search for single sites' forms with the learned potential PET-OMat-S 1.0, which only proposes structures, 2 runs (108 atoms): 44 to 52 s each on 4 vCPUs (AMD EPYC).", "r²SCAN relaxations of one site, in our DFT code, 2 runs (108 atoms): 36 to 46 s each on 8 vCPUs (AMD EPYC 9755)."]}